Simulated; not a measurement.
{"formula": "RuP2", "space_group": "Pnnm", "property": "relaxed structure and ground state", "method": {"name": "OFR2", "program": "VASP 6.6.1", "in_general": "The crystal is relaxed with density functional theory in VASP, a plane-wave PAW code, using OFR2, a meta-GGA functional that takes the density's Laplacian in place of the orbitals' kinetic energy, with spin. DFT starts from a learned potential's guess (PET-MAD or PET-OMat) where that lies near the starting structure, and from the starting structure too where the guess goes far. A few collinear magnetic orders are tried wherever a moment survives, and the relaxation keeps the starting symmetry unless such an order lowers it. All this is at 0 K, for perfectly ordered crystals, without zero-point energy, spin–orbit coupling, a Hubbard U or long-range dispersion forces. VASP gives the energies, forces and stresses, and our own optimiser moves the atoms and the cell, with the stress corrected for the finite cutoff. In our tests 14 of 17 magnets with up to four atoms gave a result, for 4 to 38 core-hours each, and most larger ones hadn't after three hours on 16 CPUs. Its stress missed its energy's slope by enough to move the volumes of elemental H, Mn and Fe by 4 to 5%, and its forces on Zr were noisy by up to 0.08 eV/Å. Two elements that it doesn't take here converged in it to energies that seem too low by over 0.1 eV per atom, and a compound could do the same.", "caveats": ["In our tests this functional took one or more elements, which it isn't run on, to energies that seem too low by over 0.1 eV per atom. A compound could do the same."]}, "values": {"volume_Å3_per_atom": 14.5, "density_g_per_cm3": 6.22, "formation_energy_eV_per_atom": -0.655, "band_gap_eV": 0.56, "least_direct_gap_eV": 1.01, "magnetic_order": "none"}, "structure": {"cell": {"a": 5.114, "b": 5.892, "c": 2.887}, "sites": [["Ru", "2a", 0, 0, 0], ["P", "4g", 0.1631, 0.3728, 0]], "relaxed_in": "OFR2", "starting_structure": "a measured one from the Crystallography Open Database", "before_relaxation": {"space_group": "Pnnm", "cell": {"a": 5.117, "b": 5.892, "c": 2.871}, "sites": [["Ru", "2a", 0, 0, 0], ["P", "4g", 0.1617, 0.3727, 0]]}}, "measured": ["Measured at an unlisted temperature: a = 5.117 Å, b = 5.892 Å and c = 2.871 Å (Acta Chemica Scandinavica A 31, 253, 1977; COD 9009913). The relaxed volume is 0.5% larger. In the measured cell, the relaxed fractional coordinates put every atom within 0.01 Å of its measured place."], "notes_on_the_results": {"notes": ["Relaxed RuP₂: space group Pnnm, 6 atoms in the primitive cell, 14.50 Å³ per atom, 6.22 g/cm³", "Neighbours: Ru has 6 P (2 at 2.35 and 4 at 2.37 Å) and 2 Ru at 2.89 Å [RuP₆ octahedron, angles 75 to 105°]. P has 1 P at 2.24 Å and 3 Ru (1 at 2.35 and 2 at 2.37 Å).", "Formation energy: −0.655 eV per atom, from hcp Ru (space group P6_3/mmc) and black P (space group Cmce; measured enthalpies usually start from red P or else from white P, which lies higher).", "Magnetism: no moments survive from a start with parallel spins.", "Band gap (OFR2): 0.56 eV, indirect, from a point near k = (0.49, 0.5, 0.14) to a point near k = (0, 0, 0.22). The least direct gap is 1.01 eV, at a point near k = (0, 0.26, 0.24). Here k is in the reciprocal axes of the conventional cell."]}, "run_times": {"this_calculation": ["VASP, OFR2 single point, 3 runs (6 atoms): from 62 s (60 k-points, spin-polarised, light settings) to 90 s (256 k-points) on 4 vCPUs (AMD EPYC), summing to 4.0 min.", "The learned potential PET-OMat, finite-difference Hessian to precondition DFT's relaxation (6 atoms): 11 s on 4 vCPUs (AMD EPYC).", "VASP, OFR2 relaxation (6 atoms, 108 k-points, 4 steps): 2.9 min on 4 vCPUs (AMD EPYC).", "VASP, OFR2 single point with band energies (6 atoms, 250 k-points, bands at 316 k-points): 2.8 min on 16 vCPUs (AMD EPYC).", "Together these used 73 vCPU-minutes."]}}